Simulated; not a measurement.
{"formula": "CuMg2WO6", "space_group": "P2_1/c", "property": "band gap", "method": {"name": "HSE06, without phonons or spin–orbit coupling, but for the values that name the coupling", "program": "dft", "known_error": "In our tests on nine magnetic oxides of copper, HSE06's gap was always wider than the measured one, by 1.4 eV on average."}, "notes": ["Whether the gap is direct is judged in the zone of the magnetic cell, which is twice as large as the crystal's primitive cell and folds its bands.", "Excitations within a partly filled d shell can absorb light far below this gap.", "That is with the moments along c, and is only an estimate, since a magnet's band edges may be other states in the two methods.", "The remaining notes are on the crystal's structure and ground state.", "r²SCAN can choose the wrong magnetic order, or give one to a crystal that really has none."], "structure": {"cell": {"a": 4.986, "b": 5.105, "c": 9.578, "beta": 119.97}, "sites": [["Cu", "2a", 0, 0, 0], ["Mg", "4e", 0.2029, 0.0407, 0.7198], ["W", "2d", 0.5, 0, 0.5], ["O", "4e", 0.1464, 0.1923, 0.4634], ["O", "4e", 0.205, 0.7107, 0.3884], ["O", "4e", 0.449, 0.1223, 0.3014]], "relaxed_in": "r²SCAN", "starting_structure": "a calculated one from the Materials Project"}, "values": {"band_gap_eV": 3.44, "gap_type": "indirect", "least_direct_gap_eV": 3.49, "band_gap_with_spin_orbit_eV": 3.43, "sizes_of_the_largest_moments_within_atomic_spheres_μB": {"Cu": 0.73}}, "ground_state": {"method": "r²SCAN", "program": "dft", "energy_above_hull_meV_per_atom": 90, "band_gap_eV": 1.49, "band_gap_with_spin_orbit_eV": 1.48, "magnetic_order": "antiferromagnetic"}, "notes_on_the_results": {"notes": ["The gap with spin–orbit coupling is HSE06's, less the 0.01 eV that the coupling takes from the gap in r²SCAN on this structure."]}, "run_times": {"this_property": ["HSE06 single point with band energies (40 atoms, 24 k-points, bands at 8 k-points, spin-polarised): 93 s on 32 vCPUs (AMD EPYC)."]}}